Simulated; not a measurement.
{"formula": "Tl2PbNpF8", "space_group": "I-4m2", "property": "magnetic ground state among collinear orders", "method": {"name": "r²SCAN+U (U = 1 eV on Np)", "program": "dft", "known_error": "Our tests don't give its error for the magnetic order of a compound of Np or Pu, and it can choose the wrong order, or give one to a crystal that really has none."}, "notes": ["The moments are spins alone, and a site's is that within a sphere whose radius is about 0.4 of its atom's shortest bond.", "The values with spin–orbit coupling rest on a further run, with no atom moved and the spins started along c. All the others leave it out. A small change in an actinide's spin doesn't show that the coupling matters little.", "The moments on neptunium are the spins alone, without the orbital moment, which opposes the spin and is usually as large or larger. The real moments on neptunium, and their order, may be quite different, or they may vanish.", "With spin–orbit coupling a gap in r²SCAN+U is usually too narrow, so it needn't be nearer the real one than the gap without."], "caution": "Some of these results are doubtful; see the notes after them.", "structure": {"cell": {"a": 6.166, "c": 11.383}, "sites": [["Tl", "2a", 0, 0, 0], ["Tl", "2c", 0, 0.5, 0.25], ["Pb", "2b", 0, 0, 0.5], ["Np", "2d", 0, 0.5, 0.75], ["F", "16j", 0.2033, 0.2747, 0.6337]], "relaxed_in": "r²SCAN+U (U = 1 eV on Np)", "starting_structure": "a calculated one from the Alexandria database"}, "values": {"magnetic_order": "ferromagnetic", "kind_of_order_is_decided_in_this_method": false, "net_moment_μB_per_formula_unit": 3.0, "magnetisation_T": 0.16, "site_moments_μB": {"Np": 2.66}, "with_spin_orbit": {"sizes_of_spin_moments_μB": {"Np": 2.53}, "net_spin_moment_μB_per_formula_unit": 2.88}, "without_it_on_the_same_k_points": {"sizes_of_spin_moments_μB": {"Np": 2.66}, "net_spin_moment_μB_per_formula_unit": 3.0}, "list_of_orders": [{"order": "spins opposed in none of the Np–Np pairs at 6.17 Å and all at 7.17 Å", "energy_meV_per_magnetic_atom": -0.2}, {"order": "parallel spins", "energy_meV_per_magnetic_atom": 0}, {"order": "spins opposed in all of the Np–Np pairs at 6.17 Å and half at 7.17 Å", "energy_meV_per_magnetic_atom": 0.0}, {"order": "spins opposed in half of the Np–Np pairs at 6.17 Å and half at 7.17 Å", "energy_meV_per_magnetic_atom": 0.0}]}, "ground_state": {"method": "r²SCAN+U", "program": "dft", "energy_above_hull_meV_per_atom": 20}, "notes_on_the_results": {"notes": ["By their coarse meshes of k-points, the list's energies can be several meV off.", "The lowest orders that were compared lie within 1 meV per magnetic atom of each other, so in this method the crystal would order only below about 10 K, if at all, unless other pairs of spins couple more strongly.", "The magnetic order is undecided, since the lowest states are too close to rank with confidence. One of them has opposed spins and no net moment, and the values are for another.", "This is the lowest state found from five collinear starts. The list's distances and energies, per Np, are from rougher runs with fewer k-points, on the structure relaxed from parallel spins. With the full k-points, and relaxed only where that promised a gain, the best other state lies within 0.1 meV per Np of it. The gap depends on the order: in r²SCAN+U and on the same k-points, another state, with opposed spins and no net moment, has a gap that is 0.17 eV wider. The list leaves out the state without moments, which lies at +3126.", "The electrons with a U may settle in several states, and this is the lowest that a search found in this cell."]}}